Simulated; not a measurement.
{"series": "surface segregation, as the cover changes (dopant: Si; crystal: diamond; face: (001)-2×1)", "what_changes": "the cover", "about": "These values are gathered from the members' own records, and the series may have further members that aren't given here. A pair of members is compared in the methods that have both. The methods disagree on it if two put it in opposite orders, each by more than any stated margin, and it's otherwise too close to tell if one is within that margin. Signs are counted likewise. A percentage is null where the mean size is within the margin. Agreement between methods doesn't show that they're right.", "quantities": [{"quantity": "the segregation energy from a deep layer to the lowest site in the outermost layer of the atoms that it replaces, with any cover left in place, in eV", "methods_and_checks": ["Plane-wave PAW DFT on slabs in the DFT code, with no zero-point terms. The structures were relaxed with r²SCAN+rVV10, and any other method is a single point on those. This sort of step missed our check against measurements. Against 6 measured segregation enthalpies on Si(001) and Ge(001), r²SCAN+rVV10 was off by 0.29 eV on average (53% of their mean size), and too low in 4. On the same structures the error was 0.30 eV (53%) in HSE06-D3(BJ), 0.26 eV (47%) in rev-vdW-DF2, 0.28 eV (51%) in RPBE. Of 9 differences over 0.3 eV between those cases, r²SCAN+rVV10 had the right sign in 8, and was off by 0.39 eV (72%) on average. The references are all one laboratory's, from growth that may not have reached equilibrium, and no compound was checked. RPBE has no dispersion term, so can put a state that dispersion binds, as it does a large adsorbed molecule, far too high. The methods' agreement is therefore also counted without it. "], "members": [{"member": "H", "r²SCAN+rVV10": -3.16, "HSE06-D3(BJ)": -2.94, "rev-vdW-DF2": -3.14, "RPBE": -3.07, "ωB97M-V": -3.14}, {"member": "none", "note": "Its own record lists a doubt.", "r²SCAN+rVV10": -3.37, "HSE06-D3(BJ)": -3.03, "rev-vdW-DF2": -3.45, "RPBE": -3.45}], "agreement": {"margin": 0.03, "all methods but RPBE": {"on_each_member's_sign": {"agree": 2, "disagree": 0}, "on_each_pair's_order": {"agree": 1, "disagree": 0}}, "all methods": {"on_each_member's_sign": {"agree": 2, "disagree": 0}, "on_each_pair's_order": {"agree": 1, "disagree": 0}}, "HSE06-D3(BJ) against r²SCAN+rVV10": {"on_each_member's_sign": {"agree": 2, "disagree": 0}, "on_each_pair's_order": {"agree": 1, "disagree": 0}, "mean_difference": 0.28, "mean_absolute_difference_as_percent_of_the_mean_size": 8.6, "mean_absolute_difference_in_changes_between_members_as_percent_of_their_mean_size": 57.1}, "rev-vdW-DF2 against r²SCAN+rVV10": {"on_each_member's_sign": {"agree": 2, "disagree": 0}, "on_each_pair's_order": {"agree": 1, "disagree": 0}, "mean_difference": -0.03, "mean_absolute_difference_as_percent_of_the_mean_size": 1.5, "mean_absolute_difference_in_changes_between_members_as_percent_of_their_mean_size": 47.6}, "RPBE against r²SCAN+rVV10": {"on_each_member's_sign": {"agree": 2, "disagree": 0}, "on_each_pair's_order": {"agree": 1, "disagree": 0}, "mean_difference": 0.005, "mean_absolute_difference_as_percent_of_the_mean_size": 2.6, "mean_absolute_difference_in_changes_between_members_as_percent_of_their_mean_size": 81.0}}}, {"quantity": "the segregation energy from a deep layer to the lowest site in the second outermost layer of the atoms that it replaces, with any cover left in place, in eV", "methods_and_checks": ["Plane-wave PAW DFT on slabs in the DFT code, with no zero-point terms. The structures were relaxed with r²SCAN+rVV10, and any other method is a single point on those. This sort of step missed our check against measurements. Against 6 measured segregation enthalpies on Si(001) and Ge(001), r²SCAN+rVV10 was off by 0.29 eV on average (53% of their mean size), and too low in 4. On the same structures the error was 0.30 eV (53%) in HSE06-D3(BJ), 0.26 eV (47%) in rev-vdW-DF2, 0.28 eV (51%) in RPBE. Of 9 differences over 0.3 eV between those cases, r²SCAN+rVV10 had the right sign in 8, and was off by 0.39 eV (72%) on average. The references are all one laboratory's, from growth that may not have reached equilibrium, and no compound was checked. RPBE has no dispersion term, so can put a state that dispersion binds, as it does a large adsorbed molecule, far too high. The methods' agreement is therefore also counted without it. "], "members": [{"member": "H", "r²SCAN+rVV10": -2.08, "HSE06-D3(BJ)": -1.94, "rev-vdW-DF2": -2.0, "RPBE": -1.93, "ωB97M-V": -2.06}, {"member": "none", "note": "Its own record lists a doubt.", "r²SCAN+rVV10": -2.49, "HSE06-D3(BJ)": -2.32, "rev-vdW-DF2": -2.43, "RPBE": -2.4, "ωB97M-V": -2.46}], "agreement": {"margin": 0.03, "all methods but RPBE": {"on_each_member's_sign": {"agree": 2, "disagree": 0}, "on_each_pair's_order": {"agree": 1, "disagree": 0}}, "all methods": {"on_each_member's_sign": {"agree": 2, "disagree": 0}, "on_each_pair's_order": {"agree": 1, "disagree": 0}}, "HSE06-D3(BJ) against r²SCAN+rVV10": {"on_each_member's_sign": {"agree": 2, "disagree": 0}, "on_each_pair's_order": {"agree": 1, "disagree": 0}, "mean_difference": 0.155, "mean_absolute_difference_as_percent_of_the_mean_size": 6.8, "mean_absolute_difference_in_changes_between_members_as_percent_of_their_mean_size": 7.3}, "rev-vdW-DF2 against r²SCAN+rVV10": {"on_each_member's_sign": {"agree": 2, "disagree": 0}, "on_each_pair's_order": {"agree": 1, "disagree": 0}, "mean_difference": 0.07, "mean_absolute_difference_as_percent_of_the_mean_size": 3.1, "mean_absolute_difference_in_changes_between_members_as_percent_of_their_mean_size": 4.9}, "ωB97M-V against r²SCAN+rVV10": {"on_each_member's_sign": {"agree": 2, "disagree": 0}, "on_each_pair's_order": {"agree": 1, "disagree": 0}, "mean_difference": 0.025, "mean_absolute_difference_as_percent_of_the_mean_size": 1.1, "mean_absolute_difference_in_changes_between_members_as_percent_of_their_mean_size": 2.4}, "RPBE against r²SCAN+rVV10": {"on_each_member's_sign": {"agree": 2, "disagree": 0}, "on_each_pair's_order": {"agree": 1, "disagree": 0}, "mean_difference": 0.12, "mean_absolute_difference_as_percent_of_the_mean_size": 5.3, "mean_absolute_difference_in_changes_between_members_as_percent_of_their_mean_size": 14.6}}}]}